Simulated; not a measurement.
{"material": "I4₁/amd ZrSiO₄(110) on P6₃/mmc Ti(10-10)", "what": "A dielectric film's permittivity, and the inverse capacitance of its ideal interface, calculated in r²SCAN+rVV10", "check_against_measurements": "The interface capacitance from this method failed its check against measurements, so it is only an ideal, abrupt interface's and shouldn't be taken for a real device's. On six measured capacitors it did worse than guessing, being about 60 m²/F too low for two of amorphous Al₂O₃, for which sapphire stood in, and from 7 too low to 9 too high for the others. The permittivities were far better than guessing, but also missed the bars that were set beforehand: the static one through a few crystals with soft modes, and the electronic one narrowly.", "cell": {"method": "Both lattices are from r²SCAN+rVV10 in VASP, and the electrode is strained to fit the film. This is the pair's smallest fit, whose faces needn't be those that would grow. The learned potential PET-MAD, with D3's dispersion, relaxed 32 placings and chose the endings and how the two lie. r²SCAN+rVV10 in our DFT code then relaxed the stack to 0.01 eV/Å, within any symmetry that it nearly had, and with the electrode's last 3 Å held where that potential left it. The DFT runs have no spin. It wasn't searched for unstable modes, and nothing tests whether the two would react.", "film": {"bulk_lattice_lengths_A": [6.605, 6.605, 5.99], "atoms": 60, "thickness_between_outer_atoms_A": 22.9, "plane_at_the_interface_before_relaxing": "2 O"}, "electrode": {"bulk_lattice_lengths_A": [2.93, 2.93, 4.638], "atoms": 16, "thickness_between_outer_atoms_A": 8.0, "plane_at_the_interface_before_relaxing": "2 Ti", "strain_in_the_plane": "+2.2% and +0.7%"}, "shortest_distance_across": "2.14 Å, from the electrode's Ti to the film's O"}, "definitions": "The permittivity is along the film's normal. For a film of thickness t, 1/C per area is t/(ε ε₀) plus this one interface's inverse capacitance, and a capacitor's other interface adds its own. t counts from where the film would begin if all its atoms had the density of its middle, and each Å by which that plane is moved into the film adds 11.29/ε m²/F. A negative value only means that the film acts thinner than t. The added oxide thickness is the same quantity in Å of SiO₂. The electrode's imperfect screening is included. A small part of that, the Fermi level's rise within its bands, was worked out from its levels outside the program. Here t counts from 0.98 Å above the electrode's highest atom. Our DFT code's own output counts t from the input's dielectric_boundary, midway between the two sides, and lacks that small part, so it prints another value.", "with_relaxed_ions": {"method": "r²SCAN+rVV10, on 5×5 k-points with 0.15 eV of Gaussian smearing. A charged sheet over the film draws in 3×10¹² electrons per cm², and the values come from a straight line through the potential's change in the film. The ions relax in its field, at 0 K, with the film free along its normal and in shear but clamped in its plane. Constant forces cancel those that the first relaxation left.", "program": "Our DFT code (PAW, 500 eV)", "known_error": "The permittivity was a median of 4% from measurements at room temperature, on 39 crystals, but four of the five measured above 30 came out 18 to 110% too high. The inverse capacitance failed its check, and in trials on about 40 stacks a thicker film, a tighter relaxation or an electrode's finer k-mesh moved it by up to 0.8 m²/F, but for one that then fell into another structure.", "errors_from_the_lines_bend_and_any_leak_alone": {"permittivity": 0.009, "inverse_capacitance_m2_per_F": 0.008}, "static_permittivity": 12.5, "inverse_interface_capacitance_m2_per_F": -1.0, "added_oxide_thickness_A": -0.3}, "with_frozen_ions": {"method": "r²SCAN+rVV10, on 5×5 k-points with 0.15 eV of Gaussian smearing. A charged sheet over the film draws in 3×10¹² electrons per cm², and the values come from a straight line through the potential's change in the film. The ions are frozen.", "program": "Our DFT code (PAW, 500 eV)", "known_error": "The permittivity was 5% too high on average, against 36 measured crystals. This inverse capacitance wasn't compared with measurements. A k-mesh twice as fine moved it by up to 0.3 m²/F on ten electrodes. VASP repeated it within 0.5 on five of the six stacks that had a value in both codes.", "errors_from_the_lines_bend_and_any_leak_alone": {"permittivity": 0.01, "inverse_capacitance_m2_per_F": 0.09}, "electronic_permittivity": 3.83, "inverse_interface_capacitance_m2_per_F": -3.1, "added_oxide_thickness_A": -1.1}, "bulk_crystal": {"method": "The dielectric response of the film's bulk crystal in r²SCAN+rVV10, along the film's normal, at 0 K and in a fixed cell", "program": "our DFT code", "known_error": "Against measurements, the electronic value was 5% too high on average (41 crystals). The static one was a median of 5% off (43), but up to 60% too high where a mode is soft, and over three times too high in rutile.", "pressure_at_this_lattice_GPa": -0.2, "static_permittivity": 12.5, "electronic_permittivity": 3.83}, "structure": {"about": "As relaxed above. The first 60 atoms are the film's.", "cell_in_the_plane_A": [[5.548, 0.0], [-2.315, 5.042]], "symbols": "O O Zr Si O O O O Zr Si O O O O Zr Si O O O O Zr Si O O O O Zr Si O O O O Zr Si O O O O Zr Si O O O O Zr Si O O O O Zr Si O O O O Zr Si O O Ti Ti Ti Ti Ti Ti Ti Ti Ti Ti Ti Ti Ti Ti Ti Ti", "positions_A": "0.35 3.92 38.12; 3.04 1.74 38.12; 4.47 2.83 37.10; 0.54 5.35 37.33; -0.81 5.05 36.38; 4.20 0.61 36.38; 3.02 3.25 35.69; 0.37 2.41 35.69; 0.08 0.31 34.86; 1.70 2.83 34.84; 1.55 4.19 33.98; 1.84 1.47 33.98; 4.61 1.47 33.39; -1.22 4.20 33.39; 0.54 5.35 32.52; -1.08 2.83 32.52; 3.17 2.39 31.66; 0.23 3.27 31.66; 1.38 0.75 31.04; 2.01 4.92 31.04; 1.70 2.83 30.18; -2.23 5.35 30.18; -0.06 1.68 29.32; 3.46 3.99 29.32; 0.69 3.99 28.71; 2.71 1.68 28.71; -1.08 2.83 27.85; 0.54 5.35 27.85; -0.76 4.92 26.99; 4.16 0.75 26.99; 3.00 3.27 26.37; 0.39 2.39 26.37; -2.23 5.35 25.51; 1.70 2.83 25.51; 1.55 4.20 24.65; 1.84 1.47 24.65; 4.62 1.47 24.04; -1.22 4.20 24.04; 2.86 0.31 23.18; -1.07 2.83 23.18; 3.17 2.40 22.32; 0.23 3.27 22.32; 1.38 0.75 21.71; 2.01 4.91 21.71; 1.70 2.83 20.84; -2.23 5.36 20.84; -0.07 1.68 19.98; 3.47 3.99 19.98; 0.70 3.99 19.37; 2.70 1.67 19.38; -1.07 2.84 18.50; 2.86 0.32 18.51; -0.71 4.88 17.60; 4.12 0.80 17.61; 2.96 3.31 17.08; 0.44 2.36 17.06; 5.63 0.32 16.20; 1.70 2.84 16.17; 1.49 4.21 15.27; 1.99 1.52 15.22; 0.19 0.59 6.00; -0.97 3.10 6.75; 2.62 4.38 8.36; 3.76 1.88 9.13; 0.19 0.58 10.84; -0.94 3.16 11.63; 2.57 4.39 13.40; 3.69 1.94 13.93; 1.80 3.11 6.00; 2.96 0.58 6.75; 1.00 1.86 8.36; -0.13 4.37 9.15; 1.83 3.06 10.96; 2.99 0.57 11.63; 0.84 1.58 13.37; -0.25 4.24 14.02"}, "run_times": ["structure search with the learned potential PET-MAD and D3 (76 atoms): 238 s on 16 vCPUs (AMD EPYC).", "r²SCAN+rVV10 relaxation of the stack in our DFT code (76 atoms): 487 s on 16 vCPUs (AMD EPYC).", "r²SCAN+rVV10 gating of the stack with frozen ions in our DFT code (76 atoms): 395 s on 16 vCPUs (AMD EPYC).", "r²SCAN+rVV10 gating of the stack with relaxed ions in our DFT code (76 atoms): 871 s on 32 vCPUs (AMD EPYC).", "r²SCAN+rVV10 dielectric response of the bulk crystal in our DFT code (12 atoms): 70 s on 16 vCPUs (Intel Xeon)."]}